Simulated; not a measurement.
{"formula": "Mg2CrO4", "space_group": "C2/c", "property": "electric field gradients and quadrupole couplings", "method": {"name": "r²SCAN+U (U = 1 eV on Cr)", "program": "dft", "known_error": "In our tests on 74 crystals, none a known magnet or with a U, 83 quadrupole couplings lay typically 10% from the measured ones, but small ones can be far off, and in four salts with nearly degenerate d orbitals Fe's Mössbauer splittings were mostly 1.6 to 3 times too large."}, "notes": ["The gradients are for atoms at rest. Vzz is the tensor's principal value of largest size. A coupling is the size of eQVzz/h, for the isotope's tabulated quadrupole moment Q (Stone, IAEA, INDC(NDS)-0833, 2021). A site's number counts its element's sites in the structure's order.", "The gradients are those of the magnetic state, whose order, uneven filling of the orbitals or slight distortion can give a site a gradient or an asymmetry that the structure's symmetry forbids. Where it makes a site's atoms differ, the largest is given. An NQR line leaves out the hyperfine field of that order, which would split it.", "The remaining notes are on the crystal's structure and ground state.", "r²SCAN+U can choose the wrong magnetic order, or give one to a crystal that really has none.", "With a U, an order of the d orbitals can distort a crystal far more than it really does."], "caution": "Some of these results are doubtful; see the notes after them.", "structure": {"cell": {"a": 8.276, "b": 8.337, "c": 5.885, "beta": 134.48}, "sites": [["Mg", "4a", 0, 0, 0], ["Mg", "4e", 0, 0.3857, 0.25], ["Cr", "4c", 0.25, 0.25, 0], ["O", "8f", 0.0038, 0.2485, 0.9756], ["O", "8f", 0.2365, 0.0259, 0.9825]], "relaxed_in": "r²SCAN+U (U = 1 eV on Cr)", "starting_structure": "a calculated one from the Alexandria database"}, "values": {"sites": {"Mg1": {"Vzz_1e21_V_per_m2": 0.96, "asymmetry": 0.84, "Vzz_axis": "at 78° to its shortest bond (to O)", "isotope": "25Mg", "quadrupole_coupling_size_MHz": 4.63, "highest_NQR_line_MHz": 1.26}, "Mg2": {"Vzz_1e21_V_per_m2": 0.32, "asymmetry": 0.46, "Vzz_axis": "along c", "isotope": "25Mg", "quadrupole_coupling_size_MHz": 1.53, "highest_NQR_line_MHz": 0.441}, "Cr": {"Vzz_1e21_V_per_m2": 7.81, "asymmetry": 0.68, "isotope": "53Cr", "quadrupole_coupling_size_MHz": 28.3, "highest_NQR_line_MHz": 15.2}, "O1": {"Vzz_1e21_V_per_m2": -4.59, "asymmetry": 0.4, "isotope": "17O", "quadrupole_coupling_size_MHz": 2.84, "highest_NQR_line_MHz": 0.828}, "O2": {"Vzz_1e21_V_per_m2": -3.98, "asymmetry": 0.79, "isotope": "17O", "quadrupole_coupling_size_MHz": 2.47, "highest_NQR_line_MHz": 0.675}}}, "ground_state": {"method": "r²SCAN+U", "program": "dft", "energy_above_hull_meV_per_atom": 55, "magnetic_order": "ferromagnetic"}, "notes_on_the_results": {"notes": ["Where the asymmetry is near 1, Vzz's sign and axis say little.", "The remaining notes are on the crystal's structure and ground state.", "The crystal's structure is within 0.1 Å of space group Imma.", "The crystal's relaxation began in space group Imma with 14 atoms in the primitive cell, and didn't keep that symmetry.", "The electrons with a U may settle in several states, and this is the lowest that a search found in this cell.", "In our tests on oxides of tetravalent or pentavalent Cr, so narrow a gap in r²SCAN with a U was typically a quarter of HSE06's. So it may be several times too narrow, though the only one that we could set against measurement was too wide."]}, "run_times": {"this_property": ["r²SCAN+U single point with electric field gradients (14 atoms, 384 k-points, spin-polarised): 28 s on 16 vCPUs (AMD EPYC)."]}}